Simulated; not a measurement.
{"formula": "Ag2MgScF7", "space_group": "Imm2", "property": "surface energy and band edges", "of": {"face": "(0 1 3)", "terminations": ["2 F, with F at 0.10 Å and AgSc at 0.29 Å beneath it as cut", "2 F, with F at 0.13 Å and F at 0.28 Å beneath it as cut"]}, "method": {"name": "r²SCAN on a slab", "program": "dft"}, "notes": ["The cut parts a slightly buckled plane of atoms, and a face that ends in the whole plane can have very different values.", "The slab's two sides differ, so its energy and stress are their means, and any pair of numbers is in the order of the terminations.", "The slab is bare and stoichiometric. A learned potential (PET-OMat) chose its cut.", "The remaining notes are on the crystal's structure and ground state.", "r²SCAN puts Cu's and Ag's filled d levels too high, so such a compound's gap is typically 1 to 2 eV too narrow, and can close."], "caution": "Some of these results are doubtful; see the notes after them.", "structure": {"cell": {"a": 7.408, "b": 10.487, "c": 7.779}, "sites": [["Ag", "4c", 0.2431, 0, 0], ["Ag", "4d", 0, 0.2632, 0.2132], ["Mg", "4c", 0.2483, 0, 0.4644], ["Sc", "4d", 0, 0.2482, 0.7166], ["F", "2a", 0, 0, 0.3841], ["F", "2b", 0, 0.5, 0.0402], ["F", "4d", 0, 0.1535, 0.9452], ["F", "4d", 0, 0.349, 0.4921], ["F", "8e", 0.1983, 0.1325, 0.6393], ["F", "8e", 0.1995, 0.3674, 0.7884]], "relaxed_in": "r²SCAN", "starting_structure": "a calculated one from the Materials Cloud three-dimensional crystals database, as copied in the data set Massive Atomic Diversity", "slab": {"atoms": 154, "thickness_A": 17.6, "surface_cell": {"a": 7.41, "b": 16.62, "gamma": 77.1}}}, "values": {"mean_surface_energy_J_per_m2": null, "ionisation_energy_eV": null, "electron_affinity_eV": null}, "ground_state": {"method": "r²SCAN", "program": "dft", "energy_above_hull_meV_per_atom": 8, "magnetic_order": "none"}, "notes_on_the_results": {"notes": ["As cut, the slab has an electric field inside, from a polar cut or from charge that passes between its sides, and it wasn't relaxed. Another termination of this face needn't have one. Such a field tilts a slab's levels, and makes its energy depend on its thickness. So its figures are unreliable, and none is given as a value.", "The cut breaks 6.7 Ag–F (2.35 to 2.67 Å), 5.0 Mg–F (1.98 to 1.99 Å) and 1.7 Sc–F (2.04 Å) bonds per nm², besides 1.7 Ag–F (2.82 Å) contacts, for the two new faces together."], "on_the_method": {"known_error": "None applies, since it gives no value."}}, "run_times": {"this_property": ["The learned potential PET-OMat, first guess at the structure, which DFT may not use (22 atoms): 15 s on 4 vCPUs (AMD EPYC).", "The learned potential PET-OMat, screening and relaxations of candidate slabs, 5 runs (at most 128 atoms): from 2.6 min (1 face) to 15 min (12 faces) on 16 vCPUs (AMD EPYC), summing to 32 min.", "r²SCAN single point, 29 runs: from 15 s (44 atoms, 24 k-points) to 10 min (154 atoms, 32 k-points, cell with vacuum) on 16 vCPUs (AMD EPYC), summing to 56 min.", "r²SCAN single point, 6 runs (22 atoms): from 19 s (36 k-points) to 42 s (90 k-points) on 4 vCPUs (AMD EPYC), summing to 2.6 min.", "r²SCAN relaxation in a fixed cell, 4 runs (6 k-points, cell with vacuum): from 2.3 min (88 atoms, 12 steps) to 3.9 min (132 atoms, 9 steps) on 16 vCPUs (AMD EPYC), summing to 12 min.", "r²SCAN single point with band energies, 2 runs (132 atoms, 6 k-points, bands at 17 k-points, cell with vacuum): 3.6 to 3.9 min each on 16 vCPUs (AMD EPYC).", "r²SCAN single point with band energies (22 atoms, 3×3×3 k-mesh, bands at 1 k-point): 14 s on 4 vCPUs (AMD EPYC).", "HSE06 single point with band energies (22 atoms, 3×3×3 k-mesh, bands at 1 k-point): 41 s on 16 vCPUs (AMD EPYC).", "Together these used 29 vCPU-hours.", "These runs were for 12 cuts of its faces together."]}}